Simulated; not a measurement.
{"material": "amorphous Al₀.₈Hf₀.₂O₁.₆ on monolayer WS₂", "family": "amorphous insulators on monolayer channels", "design": {"channel": "WS2", "host": "Al", "guest": "Hf", "share": 0.2, "nitrogen": 0}, "what": "one periodic stack of amorphous Al₀.₈Hf₀.₂O₁.₆ and monolayer WS₂, with two interfaces", "formula": "Al40Hf10W12H8O84S24", "method": "A stack is periodic, with one perfect trigonal prismatic sheet of 12 formula units between the two faces of a film of the insulator. The film was melted and quenched alone by the learned potential PET-MAD, with every mass set to 25 u, and four hydrogens on each face, which extra anions balance (two H₂O in an oxide). Restraints kept it within 21 Å, the anions apart, and each hydrogen on an anion near its face. That potential, with D3's dispersion, laid the sheet on the film and set the stack's height. Then r²SCAN+rVV10 relaxed its atoms for up to about eight steps at Γ, and r²SCAN at one other k-point lined up the sheet and the film's middle by the potentials at their atoms. The insulator's edges are medians over 6 cells of the glass alone, which PET-MAD quenched and r²SCAN relaxed. They are from PBE0 with 1/ε∞ of exact exchange, in one snapshot of PET-MAD's zero-point and 300 K vibrations. The sheet is cut from the 2H crystal, as r²SCAN+rVV10 relaxes that. Its edges are the free sheet's in HSE06, each moved as spin–orbit coupling moves r²SCAN's. The code is our DFT code, but for the crystal, the spin–orbit shifts and the glass's ε∞, which are VASP's.", "check_against_measurements": {"summary": "This method failed its check, against 20 barriers for holes by photoemission on MoS₂ and WS₂ of one or more layers. A change of insulator was 1.31 eV off (root mean square), where 0.5 was allowed and predicting no change gives 1.28. The values were 1.0 eV off, and the worst, one each of TiO₂ and ZnO, 2.5 eV. Three changes of channel on silica were 0.95 eV off, against 0.57. Six conduction edges by internal photoemission were from 0.4 eV too low to 1.4 eV too high. These figures are from before hydrogen was tethered to the anions in the melt. The channel's gap, which the barrier for electrons subtracts, is unchecked, as are the density, the permittivity and the bonds.", "properties": {}}, "caveats": ["The barriers rest on the dipoles of the film's faces, which the potential and the assumed amount of hydrogen set, and the standard errors leave that out. The potential feels no long-range field, and nothing keeps a film unpolarised. So a stack's barriers are for the film's middle, between faces whose own can differ by 2 eV. An insulator that is grown on a sheet may meet it quite differently, and its screening of the sheet's gap isn't included.", "A stack has a gap if r²SCAN gives it over 0.3 eV at its one k-point. The others are averaged in, and the mean is unsound if they are the majority.", "By our own rule, a cell is partly crystallised if its cations' strongest Bragg peak is over half a perfect crystal's. Glassy ones have 0.15 to 0.4 of it, and some lie between.", "The hybrid's gaps of these glasses can miss those of real films by about 2 eV either way. Silica's is 9.9 eV against a measured 8.9 (Afanas'ev and Stesmans, 2000).", "The quick quench leaves defects in some films, such as molecules of water, or silicon with under four anions."], "against_photoemission": "This very pair wasn't compared. In the check's Al₂O₃ on monolayer WS₂, the barrier for holes is 0.32 eV above one group's measured value. This design may miss by another amount.", "this_stack": {"electron_barrier_ev": 2.152, "hole_barrier_ev": 2.835, "r2scan_gap_at_one_k_point_ev": 2.426}, "mean_of_all_stacks": {"electron_barrier_ev": 1.955, "hole_barrier_ev": 3.032, "percent_with_a_gap": 100.0}, "partly_crystallised": false, "strongest_bragg_peak_of_the_cations": 0.162, "closest_pair_across_without_hydrogen": {"atoms": "S–O", "angstrom": 2.9}, "hydrogens_on_no_anion": 0, "oxygens_with_two_or_more_hydrogens": 0, "quench_ps": 14.4, "structure_from_learned_potential": {"lattice_angstrom": [[10.97, 0.0, 0.0], [-5.485, 9.5, 0.0], [0.0, 0.0, 26.102]], "sites_fractional": [["W", 0.1627, 0.6508, 0.0474], ["S", 0.8274, 0.3159, 0.9886], ["S", 0.8301, 0.3189, 0.1082], ["W", 0.3291, 0.9834, 0.0484], ["S", 0.9955, 0.6503, 0.9876], ["S", 0.998, 0.6517, 0.107], ["W", 0.1621, 0.15, 0.0487], ["S", 0.8269, 0.8165, 0.989], ["S", 0.8307, 0.8178, 0.108], ["W", 0.3275, 0.4825, 0.0497], ["S", 0.9955, 0.1494, 0.9885], ["S", 0.9959, 0.1511, 0.1082], ["W", 0.496, 0.817, 0.0491], ["S", 0.1633, 0.4833, 0.9882], ["S", 0.1595, 0.4838, 0.1074], ["W", 0.4958, 0.317, 0.0493], ["S", 0.1629, 0.9844, 0.9884], ["S", 0.162, 0.983, 0.1082], ["W", 0.6618, 0.6498, 0.0495], ["S", 0.3294, 0.3175, 0.9895], ["S", 0.3281, 0.3162, 0.109], ["W", 0.8291, 0.9844, 0.0487], ["S", 0.4936, 0.6476, 0.9909], ["S", 0.4951, 0.6506, 0.1096], ["W", 0.6624, 0.1507, 0.049], ["S", 0.3315, 0.8178, 0.9883], ["S", 0.3285, 0.8162, 0.1078], ["W", 0.8297, 0.4845, 0.0482], ["S", 0.4963, 0.1511, 0.9893], ["S", 0.4952, 0.15, 0.1087], ["W", 0.9966, 0.8171, 0.0479], ["S", 0.6615, 0.484, 0.9892], ["S", 0.6641, 0.4842, 0.1089], ["W", 0.995, 0.3167, 0.0479], ["S", 0.662, 0.984, 0.9894], ["S", 0.6628, 0.9844, 0.1088], ["O", 0.4242, 0.3982, 0.4312], ["Al", 0.2974, 0.2522, 0.5649], ["O", 0.6029, 0.7701, 0.5699], ["O", 0.2002, 0.6214, 0.5189], ["Hf", 0.3148, 0.4345, 0.6716], ["Al", 0.471, 0.9635, 0.7803], ["Al", 0.3796, 0.6947, 0.4316], ["O", 0.6761, 0.3955, 0.4711], ["O", 0.2104, 0.7806, 0.2189], ["Al", 0.1682, 0.7393, 0.355], ["O", 0.4125, 0.6041, 0.6269], ["Al", 0.5293, 0.2571, 0.8142], ["Al", 0.0961, 0.5775, 0.4535], ["O", 0.8043, 0.8812, 0.8293], ["O", 0.6078, 0.7994, 0.683], ["O", 0.7659, 0.8013, 0.3114], ["O", 0.3965, 0.8583, 0.5935], ["Al", 0.4747, 0.1176, 0.4944], ["O", 0.5846, 0.1299, 0.807], ["Al", 0.7852, 0.476, 0.7291], ["Al", 0.4512, 0.7399, 0.7312], ["O", 0.0839, 0.4729, 0.6097], ["O", 0.6384, 0.3114, 0.8714], ["O", 0.9317, 0.4538, 0.8706], ["O", 0.9749, 0.4, 0.4835], ["O", 0.4315, 0.0863, 0.428], ["Al", 0.8993, 0.5799, 0.3489], ["O", 0.797, 0.385, 0.5663], ["O", 0.2072, 0.8927, 0.6592], ["O", 0.6673, 0.0036, 0.6282], ["O", 0.4534, 0.3717, 0.6986], ["O", 0.0335, 0.7025, 0.3083], ["Hf", 0.8007, 0.2822, 0.8357], ["O", 0.2548, 0.7555, 0.4293], ["O", 0.6357, 0.5512, 0.2477], ["O", 0.3002, 0.3627, 0.3041], ["Al", 0.4679, 0.8174, 0.3241], ["O", 0.2768, 0.7029, 0.7198], ["Al", 0.7614, 0.4943, 0.2385], ["O", 0.9664, 0.6614, 0.5865], ["O", 0.9302, 0.2203, 0.5681], ["Hf", 0.9225, 0.5008, 0.6276], ["O", 0.4265, 0.5648, 0.734], ["O", 0.075, 0.0297, 0.8687], ["O", 0.0304, 0.5818, 0.389], ["O", 0.7634, 0.8726, 0.2233], ["Al", 0.2497, 0.3617, 0.4443], ["Al", 0.631, 0.7429, 0.5058], ["O", 0.2194, 0.3182, 0.5102], ["O", 0.2473, 0.924, 0.3667], ["O", 0.4522, 0.2358, 0.3366], ["Al", 0.5278, 0.816, 0.6189], ["O", 0.4169, 0.2368, 0.5171], ["O", 0.2372, 0.0827, 0.5989], ["Al", 0.9354, 0.0536, 0.842], ["Al", 0.6154, 0.7777, 0.8331], ["Hf", 0.6634, 0.6927, 0.3729], ["O", 0.0824, 0.3908, 0.3131], ["Al", 0.6862, 0.9942, 0.695], ["Al", 0.9162, 0.9365, 0.2723], ["O", 0.5051, 0.7464, 0.3817], ["O", 0.475, 0.7674, 0.4884], ["Al", 0.8252, 0.7689, 0.78], ["Al", 0.3477, 0.9941, 0.6149], ["O", 0.0938, 0.9073, 0.4519], ["O", 0.8377, 0.1139, 0.7303], ["Al", 0.1036, 0.9979, 0.6495], ["O", 0.2407, 0.5163, 0.4347], ["Al", 0.8616, 0.7356, 0.5866], ["O", 0.5661, 0.7791, 0.8948], ["O", 0.6291, 0.4011, 0.773], ["O", 0.0073, 0.1001, 0.6567], ["Al", 0.7654, 0.758, 0.6764], ["O", 0.0417, 0.1162, 0.7872], ["Al", 0.0204, 0.2576, 0.6314], ["Al", 0.5381, 0.323, 0.6479], ["Hf", 0.149, 0.7756, 0.7232], ["O", 0.6055, 0.3159, 0.2388], ["Hf", 0.7273, 0.1767, 0.5845], ["O", 0.9171, 0.593, 0.2116], ["Al", 0.5384, 0.5782, 0.5878], ["O", 0.1921, 0.2565, 0.3885], ["O", 0.137, 0.0339, 0.718], ["O", 0.1971, 0.3177, 0.605], ["O", 0.5213, 0.9547, 0.7175], ["Al", 0.1103, 0.2513, 0.3272], ["Hf", 0.9067, 0.7563, 0.4602], ["O", 0.8557, 0.3656, 0.7627], ["Al", 0.2588, 0.925, 0.4392], ["O", 0.8244, 0.7793, 0.527], ["Al", 0.6473, 0.7145, 0.2573], ["O", 0.5451, 0.4989, 0.3458], ["O", 0.9677, 0.589, 0.7026], ["O", 0.4539, 0.3864, 0.6027], ["O", 0.7138, 0.7675, 0.4445], ["O", 0.5482, 0.552, 0.5194], ["O", 0.0128, 0.8839, 0.2383], ["Al", 0.9767, 0.0614, 0.7239], ["Al", 0.3486, 0.7928, 0.5283], ["O", 0.7437, 0.6243, 0.724], ["O", 0.8649, 0.158, 0.8583], ["O", 0.1069, 0.349, 0.6991], ["O", 0.839, 0.8824, 0.7279], ["Hf", 0.1735, 0.0273, 0.7943], ["O", 0.6349, 0.644, 0.8022], ["O", 0.6989, 0.6363, 0.6219], ["O", 0.3529, 0.1923, 0.8127], ["Hf", 0.107, 0.4096, 0.5407], ["Al", 0.5775, 0.3935, 0.3007], ["Al", 0.8328, 0.4348, 0.5001], ["O", 0.3309, 0.9387, 0.507], ["Al", 0.5585, 0.514, 0.7501], ["O", 0.5052, 0.8184, 0.7951], ["Al", 0.9296, 0.2982, 0.7186], ["Al", 0.046, 0.7475, 0.2415], ["O", 0.9303, 0.848, 0.6395], ["O", 0.9542, 0.613, 0.4813], ["O", 0.6205, 0.1209, 0.5219], ["O", 0.5093, 0.156, 0.6244], ["Al", 0.3776, 0.3388, 0.3638], ["O", 0.8681, 0.2803, 0.655], ["O", 0.4952, 0.7094, 0.2791], ["O", 0.2317, 0.5421, 0.2128], ["O", 0.2842, 0.6962, 0.3249], ["Al", 0.5263, 0.4018, 0.4847], ["O", 0.8298, 0.6621, 0.389], ["O", 0.006, 0.8029, 0.7817], ["O", 0.7646, 0.4629, 0.3086], ["O", 0.2907, 0.923, 0.7785], ["Hf", 0.2629, 0.5252, 0.2842], ["O", 0.5102, 0.9903, 0.3282], ["O", 0.9941, 0.0908, 0.304], ["O", 0.7168, 0.4054, 0.6673], ["Al", 0.4238, 0.0665, 0.3589], ["H", 0.2251, 0.6264, 0.2052], ["H", 0.795, 0.8717, 0.1887], ["H", 0.2739, 0.8723, 0.2057], ["H", 0.6154, 0.2342, 0.2442], ["H", 0.669, 0.397, 0.8905], ["H", 0.9955, 0.4848, 0.899], ["H", 0.6369, 0.792, 0.9192], ["H", 0.0831, 0.9961, 0.902]]}, "structure_after_r2scan": {"lattice_angstrom": [[10.97, 0.0, 0.0], [-5.485, 9.5, 0.0], [0.0, 0.0, 26.102]], "sites_fractional": [["W", 0.2189, 0.6179, 0.0508], ["S", 0.8851, 0.2858, 0.9904], ["S", 0.8856, 0.285, 0.1109], ["W", 0.3849, 0.9513, 0.0509], ["S", 0.0522, 0.6185, 0.9907], ["S", 0.0531, 0.6181, 0.1109], ["W", 0.2185, 0.1185, 0.0507], ["S", 0.8853, 0.7847, 0.9909], ["S", 0.886, 0.786, 0.1115], ["W", 0.3843, 0.4502, 0.0509], ["S", 0.0513, 0.118, 0.9906], ["S", 0.0517, 0.1188, 0.1108], ["W", 0.5512, 0.7852, 0.0507], ["S", 0.219, 0.4516, 0.9902], ["S", 0.218, 0.4501, 0.1104], ["W", 0.5513, 0.2847, 0.0509], ["S", 0.2182, 0.9513, 0.9907], ["S", 0.2186, 0.9525, 0.1109], ["W", 0.7195, 0.6189, 0.0517], ["S", 0.3851, 0.2845, 0.9905], ["S", 0.3846, 0.2843, 0.1112], ["W", 0.8851, 0.9517, 0.0507], ["S", 0.5527, 0.617, 0.9921], ["S", 0.551, 0.6184, 0.1113], ["W", 0.7186, 0.1192, 0.0504], ["S", 0.3848, 0.7853, 0.9908], ["S", 0.3849, 0.7846, 0.1112], ["W", 0.8859, 0.452, 0.051], ["S", 0.5512, 0.1182, 0.9905], ["S", 0.552, 0.1183, 0.111], ["W", 0.0521, 0.7849, 0.0512], ["S", 0.7188, 0.4525, 0.9913], ["S", 0.7185, 0.4509, 0.1112], ["W", 0.0517, 0.2851, 0.0504], ["S", 0.7184, 0.9518, 0.9904], ["S", 0.7179, 0.9528, 0.1101], ["O", 0.4147, 0.411, 0.4298], ["Al", 0.2848, 0.261, 0.5637], ["O", 0.5896, 0.7791, 0.5695], ["O", 0.1889, 0.6303, 0.5187], ["Hf", 0.3008, 0.4424, 0.6708], ["Al", 0.4539, 0.9704, 0.7792], ["Al", 0.3684, 0.7042, 0.4307], ["O", 0.6674, 0.411, 0.4707], ["O", 0.2022, 0.796, 0.2177], ["Al", 0.1582, 0.7483, 0.3551], ["O", 0.3985, 0.6125, 0.626], ["Al", 0.51, 0.2628, 0.8136], ["Al", 0.085, 0.5868, 0.4534], ["O", 0.7807, 0.8869, 0.8296], ["O", 0.5921, 0.8073, 0.6825], ["O", 0.7548, 0.81, 0.3123], ["O", 0.3832, 0.8675, 0.5928], ["Al", 0.4617, 0.1263, 0.4938], ["O", 0.5675, 0.1373, 0.8055], ["Al", 0.77, 0.4837, 0.7286], ["Al", 0.4351, 0.7476, 0.7303], ["O", 0.069, 0.4789, 0.6089], ["O", 0.6166, 0.315, 0.871], ["O", 0.9077, 0.4628, 0.8685], ["O", 0.9624, 0.4099, 0.4834], ["O", 0.4198, 0.0971, 0.4273], ["Al", 0.8895, 0.5888, 0.3488], ["O", 0.7836, 0.3938, 0.566], ["O", 0.1938, 0.9015, 0.6584], ["O", 0.6541, 0.0122, 0.6276], ["O", 0.4383, 0.3784, 0.6978], ["O", 0.0239, 0.7119, 0.3083], ["Hf", 0.7806, 0.29, 0.8343], ["O", 0.2436, 0.7654, 0.4287], ["O", 0.6279, 0.5608, 0.2473], ["O", 0.2873, 0.3737, 0.3028], ["Al", 0.4583, 0.8262, 0.3235], ["O", 0.2612, 0.7115, 0.7184], ["Al", 0.7552, 0.5058, 0.2377], ["O", 0.954, 0.6703, 0.5865], ["O", 0.917, 0.228, 0.5671], ["Hf", 0.9092, 0.5097, 0.6275], ["O", 0.4117, 0.5729, 0.7327], ["O", 0.0517, 0.0313, 0.8678], ["O", 0.0199, 0.591, 0.389], ["O", 0.7573, 0.8813, 0.2243], ["Al", 0.2392, 0.372, 0.4434], ["Al", 0.6187, 0.7526, 0.5054], ["O", 0.2079, 0.3264, 0.5091], ["O", 0.2366, 0.9335, 0.366], ["O", 0.4419, 0.2456, 0.3355], ["Al", 0.5135, 0.8245, 0.6183], ["O", 0.4061, 0.2475, 0.5161], ["O", 0.2238, 0.0921, 0.5982], ["Al", 0.9142, 0.0597, 0.8409], ["Al", 0.5921, 0.7774, 0.8333], ["Hf", 0.6517, 0.6985, 0.3731], ["O", 0.0719, 0.4056, 0.3128], ["Al", 0.6701, 0.0022, 0.6944], ["Al", 0.9059, 0.9476, 0.2743], ["O", 0.4935, 0.7535, 0.3808], ["O", 0.4632, 0.778, 0.4877], ["Al", 0.807, 0.7759, 0.7802], ["Al", 0.3341, 0.0029, 0.6144], ["O", 0.0815, 0.917, 0.4509], ["O", 0.8229, 0.1217, 0.7289], ["Al", 0.0903, 0.0069, 0.649], ["O", 0.2292, 0.5261, 0.4344], ["Al", 0.8492, 0.7446, 0.5865], ["O", 0.5153, 0.7477, 0.8919], ["O", 0.613, 0.4067, 0.7723], ["O", 0.996, 0.1104, 0.6562], ["Al", 0.7508, 0.7655, 0.6762], ["O", 0.0232, 0.1214, 0.7866], ["Al", 0.0075, 0.2671, 0.6305], ["Al", 0.5241, 0.3312, 0.6472], ["Hf", 0.1342, 0.7847, 0.7226], ["O", 0.5991, 0.3271, 0.2375], ["Hf", 0.7152, 0.1854, 0.5836], ["O", 0.9102, 0.6105, 0.2105], ["Al", 0.5252, 0.5874, 0.5872], ["O", 0.1816, 0.2679, 0.3874], ["O", 0.1196, 0.0372, 0.7179], ["O", 0.1843, 0.3274, 0.6037], ["O", 0.5046, 0.9631, 0.7163], ["Al", 0.0989, 0.2652, 0.3265], ["Hf", 0.8953, 0.7661, 0.46], ["O", 0.8406, 0.3733, 0.7614], ["Al", 0.2468, 0.9352, 0.4382], ["O", 0.8121, 0.788, 0.5269], ["Al", 0.6377, 0.7228, 0.2574], ["O", 0.5344, 0.5074, 0.344], ["O", 0.9527, 0.5981, 0.7021], ["O", 0.4406, 0.3953, 0.602], ["O", 0.7002, 0.7737, 0.4443], ["O", 0.534, 0.5612, 0.5189], ["O", 0.0093, 0.9012, 0.2415], ["Al", 0.961, 0.0677, 0.7231], ["Al", 0.3361, 0.8025, 0.5275], ["O", 0.7274, 0.6309, 0.7232], ["O", 0.846, 0.1667, 0.8564], ["O", 0.0934, 0.3581, 0.6985], ["O", 0.8227, 0.8892, 0.7278], ["Hf", 0.1542, 0.0318, 0.7946], ["O", 0.6182, 0.649, 0.8014], ["O", 0.6856, 0.6451, 0.6214], ["O", 0.3337, 0.1983, 0.8123], ["Hf", 0.0953, 0.4181, 0.5401], ["Al", 0.5687, 0.4022, 0.2993], ["Al", 0.8225, 0.447, 0.5002], ["O", 0.3182, 0.948, 0.5061], ["Al", 0.5426, 0.5203, 0.7495], ["O", 0.4896, 0.8268, 0.7941], ["Al", 0.9156, 0.3063, 0.7179], ["Al", 0.0384, 0.762, 0.242], ["O", 0.9167, 0.8565, 0.6395], ["O", 0.945, 0.6251, 0.4815], ["O", 0.6077, 0.1299, 0.5212], ["O", 0.4952, 0.1646, 0.624], ["Al", 0.3661, 0.3493, 0.362], ["O", 0.8547, 0.2899, 0.6541], ["O", 0.4847, 0.7193, 0.2775], ["O", 0.2111, 0.554, 0.2119], ["O", 0.2743, 0.7062, 0.3243], ["Al", 0.5151, 0.4129, 0.4837], ["O", 0.8191, 0.6705, 0.3888], ["O", 0.9875, 0.8096, 0.7825], ["O", 0.7561, 0.4725, 0.3079], ["O", 0.2733, 0.9291, 0.7782], ["Hf", 0.2507, 0.5372, 0.2826], ["O", 0.4991, 0.9987, 0.3279], ["O", 0.9779, 0.1042, 0.3045], ["O", 0.7025, 0.4132, 0.6666], ["Al", 0.4131, 0.0762, 0.3581], ["H", 0.2097, 0.6418, 0.205], ["H", 0.7927, 0.8862, 0.1902], ["H", 0.2761, 0.8917, 0.214], ["H", 0.6068, 0.2438, 0.2416], ["H", 0.6496, 0.4011, 0.89], ["H", 0.9687, 0.5186, 0.8957], ["H", 0.5472, 0.7112, 0.9189], ["H", 0.0452, 0.9821, 0.899]]}, "definitions": "The barrier for holes is the channel's valence edge less the insulator's, and that for electrons is the insulator's conduction edge less the channel's. By our own rule, the glass's valence edge passes over one filled level for every 20 anions, which in oxides usually puts it 0.2 to 0.7 eV under the highest, and with nitrogen can put it further. Its conduction edge passes over up to as many empty levels that are spread over fewer than ten atoms.", "run_times": ["r²SCAN and HSE06 on the channel in our DFT code, 2 runs (3 to 12 atoms): 22 to 28 s each on 16 vCPUs (AMD EPYC, Intel Xeon).", "melt, quench and vibrations of the glass with PET-MAD, 6 runs (117 atoms): 940 to 1,363 s each on 4 vCPUs (Intel Xeon).", "r²SCAN relaxation of the glass in our DFT code, 6 runs (117 atoms): 84 to 136 s each on 16 vCPUs (AMD EPYC).", "levels of the glass in our DFT code, once with HSE06 and twice with dielectric-dependent PBE0, 6 runs (117 atoms): 218 to 411 s each on 16 vCPUs (AMD EPYC).", "melt and quench of the film with PET-MAD, 16 runs (142 atoms): 1,001 to 2,588 s each on 4 vCPUs (AMD EPYC, Intel Xeon).", "relaxation of the sheet on the film with PET-MAD and D3, 16 runs (178 atoms): 310 to 1,304 s each on 4 vCPUs (AMD EPYC, Intel Xeon).", "r²SCAN+rVV10 relaxation of the stack in our DFT code, 16 runs (178 atoms): 63 to 173 s each on 16 vCPUs (AMD EPYC, Intel Xeon)."]}